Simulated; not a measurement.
{"formula": "LiNiPO4", "space_group": "Pnma", "property": "the electronic and static permittivities, Born charges and optical vibrations at Γ", "method": {"name": "the dielectric response, starting from the crystal as relaxed in PBE0", "program": "our DFT code", "run_in": "PBE0", "as_run": ["Our DFT code calculated the response to a field and the vibrations at Γ by perturbation theory in PBE0, for the relaxed crystal, in its magnetic order. The force constants come from a coarser k-mesh than usual, on which soft polar vibrations come out too soft."], "by_quantity": ["birefringence: PBE0, of the electrons alone, at long wavelengths; in size", "refractive index: PBE0, of the electrons alone, at long wavelengths"], "in_general": "Perturbation theory gives the electronic permittivity and, except in most magnets, the Born charges. Where it can't take the ground state's functional, another stands in. Harmonic vibrations give the ions' part. Against measurements, r²SCAN's electronic permittivity was typically 5% off (HSE06's 2%), at worst 31% high or 66% low, and the top frequency 3%. Across 120 crystals, r²SCAN's static permittivity was typically 4% off below 20, and 21% above. Our DFT code gives the electrons' response and force constants. A repeat uses VASP. Our own scripts take slopes where runs give only forces or Berry phases, impose symmetry and sum rules, find the modes, and apply Gonze and Lee's formulas."}, "notes": ["Our DFT code calculated the response to a field and the vibrations at Γ by perturbation theory in PBE0, for the relaxed crystal, in its magnetic order. The force constants come from a coarser k-mesh than usual, on which soft polar vibrations come out too soft."], "values": {"electronic_permittivity": 2.97, "static_permittivity": 7.6, "refractive_index": 1.722, "birefringence": 0.023, "lowest_optical_vibration_at_Γ_in_cm⁻¹": 111, "highest_vibration_at_Γ_without_the_longitudinal_shift_in_cm⁻¹": 1160, "highest_vibration_at_Γ_with_the_longitudinal_shift_in_cm⁻¹": 1195}, "structure": {"cell": {"a": 10.049, "b": 5.858, "c": 4.675}, "sites": [["Li", "4a", 0, 0, 0], ["Ni", "4c", 0.225, 0.25, 0.4844], ["P", "4c", 0.4059, 0.25, 0.9178], ["O", "4c", 0.0486, 0.25, 0.7011], ["O", "4c", 0.4007, 0.25, 0.2426], ["O", "8d", 0.1654, 0.5423, 0.2772]], "relaxed_in": "PBE0", "starting_structure": "a measured one from the Crystallography Open Database"}, "notes_on_the_results": {"notes": ["Electronic permittivity ε∞, with the ions held: 3.01 along a, 2.93 along b and 2.97 along c, with a mean of 2.97. Well below the gap and above the vibrations, the mean gives a refractive index of 1.722, and the birefringence is 0.023.", "Born charges in e, as means over directions: Li +1.12 (principal values +0.84, +1.17 and +1.34), Ni +2.23, P +3.47, O1 −1.70 (principal values −2.52, −1.34 and −1.24), O2 −1.67 (principal values −2.52, −1.33 and −1.16), O3 −1.72 (principal values −2.31, −1.71 and −1.15).", "Static permittivity, with the ions free and the cell held: 7.78 along a, 7.56 along b and 7.35 along c, with a mean of 7.56. Of the 4.59 that the ions add to the mean, 0.95 comes from the vibration at 257 cm⁻¹ (kinetic energy 55% Li, 21% O and 15% Ni), 0.67 from that at 209 cm⁻¹ (57% Li, 22% O and 16% Ni) and 0.50 from that at 361 cm⁻¹ (47% Li and 43% O). The polar vibrations' mean frequency, weighted by what each adds and taken over inverse squares, is 298 cm⁻¹.", "Optical vibrations at Γ, without the longitudinal shift, run from 111 to 1160 cm⁻¹, and number 81. The lowest one's kinetic energy is 53% Ni, 35% O and 12% P, and the highest one's 56% O and 42% P. With the field that a long polar wave brings, the highest frequency in any direction is 1195 cm⁻¹."]}, "run_times": {"this_calculation": ["Our DFT code, PBE0 DFPT Γ-point phonons with their ground state (28 atoms, 18 k-points, spin-polarised): 76 min on 32 vCPUs (Intel Xeon).", "Our DFT code, PBE0 single point (28 atoms, 12 k-points, spin-polarised): 63 s on 16 vCPUs (Intel Xeon).", "Our DFT code, PBE0 DFPT permittivity and Born charges with their ground state (28 atoms, 12 k-points, spin-polarised): 10 min on 16 vCPUs (AMD EPYC).", "Together these used 43 vCPU-hours."]}}